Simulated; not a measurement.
{"formula": "C5H9LuN2O8", "space_group": "C222_1", "property": "orbital make-up of the electronic states", "method": {"name": "r²SCAN+rVV10, with Löwdin's projections of the states", "program": "our DFT code", "known_error": "In our tests on 61 crystals, our DFT code and VASP agreed within 0.05 eV on a centre and 1 point on a share nine times in ten, but another choice of orbitals often changes a share by 10 to 60% of itself, and typically moves a centre by 0.1 eV, or by 0.3 for an early metal's d and 0.7 for a metal's p."}, "notes": ["Our DFT code projects the states on free atoms' orbitals, made orthogonal by Löwdin's method, and our own script averages over energy, so counts and shares are approximate.", "A shell's centre is the mean energy of the middle 80% of its filled states, over all its element's atoms, and its marks are the means around their 10% and 90% points. Its count includes its share of the bonds, so a formally empty shell has one too.", "What a shell has below the lowest energy that is counted, as in the 2s bands of N, O and F, is left out, so its count can be short.", "Energies are from the valence-band top, and states are counted down to −12 eV. A shell may have gaps between its marks, so its centre is a mean and needn't be a level. Weight in a distant band can pull a mark far out, and the centre too.", "The shares of the highest filled and the lowest empty state are means over any states that are degenerate with them. Those within 0.3 eV can differ, since a flatter band nearby can outweigh that state.", "The rest of the states lies in shells that aren't named, such as most elements' outer s, or in no orbital, as between the atoms. Most metals' empty p shells aren't projected on, so their neighbours' counts and shares take in part of that weight.", "The d shell of Lu is wide enough to take in part of the neighbours' states, so its weight in the filled states can be too high.", "r²SCAN puts Lu's filled 4f levels too high, so their centre is too shallow, and their share of the highest filled states can be too high.", "These states are calculated without spin–orbit coupling, which would split Lu 4f.", "The remaining notes are on the crystal's structure and ground state.", "The gap in r²SCAN+rVV10 is typically 20 to 30% too narrow, by our tests."], "values": {"filled_shells": {"N 2p": {"electrons_per_atom": 4.1, "centre_eV": -5.22, "lower_mark_eV": -9.6, "upper_mark_eV": -0.6}, "H 1s": {"electrons_per_atom": 0.7, "centre_eV": -5.97, "lower_mark_eV": -9.6, "upper_mark_eV": -0.5}, "Lu 5d": {"electrons_per_atom": 1.2, "centre_eV": -4.08, "lower_mark_eV": -7.5, "upper_mark_eV": -0.7}, "Lu 4f": {"electrons_per_atom": 14.0, "centre_eV": -1.51, "lower_mark_eV": -1.7, "upper_mark_eV": -1.1}, "C 2p": {"electrons_per_atom": 2.0, "centre_eV": -5.6, "lower_mark_eV": -8.6, "upper_mark_eV": -3.7}, "O 2p": {"electrons_per_atom": 4.7, "centre_eV": -2.71, "lower_mark_eV": -6.8, "upper_mark_eV": -0.3}}, "shares_within_0.3_eV_of_the_valence_band_top_percent": {"O 2p": 82, "H 1s": 7, "Lu 4f": 5, "C 2p": 1, "N 2p": 1, "Lu 5d": 1, "the rest": 2}, "shares_within_0.3_eV_of_the_conduction_band_bottom_percent": {"C 2p": 52, "N 2p": 18, "O 2p": 16, "Lu 5d": 5, "H 1s": 1, "the rest": 8}, "shares_of_the_highest_filled_state_percent": {"O 2p": 84, "H 1s": 6, "Lu 4f": 5, "C 2p": 2, "N 2p": 1, "the rest": 2}, "shares_of_the_lowest_empty_state_percent": {"C 2p": 51, "N 2p": 24, "O 2p": 11, "H 1s": 1, "Lu 5d": 1, "the rest": 11}}, "structure": {"cell": {"a": 6.561, "b": 18.155, "c": 8.287}, "sites": [["N", "8c", 0.1417, 0.0603, 0.1662], ["H", "4a", 0.747, 0, 0], ["H", "4b", 0, 0.1537, 0.25], ["H", "4b", 0, 0.8111, 0.25], ["H", "8c", 0.1605, 0.0046, 0.1724], ["H", "8c", 0.2093, 0.2088, 0.4417], ["H", "8c", 0.2396, 0.0915, 0.0994], ["Lu", "4b", 0, 0.3567, 0.25], ["C", "4a", 0.5788, 0, 0], ["C", "4b", 0, 0.0937, 0.25], ["C", "4b", 0, 0.8717, 0.25], ["C", "8c", 0.2343, 0.2554, 0.5251], ["O", "8c", 0.013, 0.4491, 0.4284], ["O", "8c", 0.1669, 0.096, 0.7275], ["O", "8c", 0.173, 0.3178, 0.4816], ["O", "8c", 0.177, 0.257, 0.1565]], "relaxed_in": "r²SCAN+rVV10", "starting_structure": "a measured one from the Crystallography Open Database"}, "ground_state": {"method": "r²SCAN+rVV10", "program": "our DFT code", "energy_above_hull_meV_per_atom": 121, "magnetic_order": "none"}, "run_times": {"this_property": ["Our DFT code, r²SCAN+rVV10 single point with density of states (50 atoms, 48 k-points, 567-point k-mesh for the density of states): 2.7 min on 16 vCPUs (AMD EPYC)."]}}